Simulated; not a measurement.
{"formula": "MnFe2Co", "space_group": "I4/mmm", "property": "plasma frequency and Fermi velocity", "method": {"name": "r²SCAN", "program": "The DFT code and BoltzTraP2 26.3.1", "known_error": "In our tests on 28 metals, its plasma frequencies missed the measured ones by 13% in the median and were mostly too high, most of all in the magnets Fe and FeSn, at 1.7 and 2.6 times the measured."}, "notes": ["BoltzTraP2 interpolated the bands from 380 irreducible k-points. The sums over the Fermi surface are at 300 K, without spin–orbit coupling. The plasma frequency is Drude's, unscreened. All electrons are taken to have one mean free path λ, which isn't calculated. Correlations that make electrons heavier are left out.", "These are the figures of the magnetic order that is given, and can change much with that order.", "The remaining notes are on the crystal's structure and ground state.", "r²SCAN puts the magnetic metals Cr, Fe and Co too low in energy beside many of their compounds, so one that has been made can seem unstable, most of all where that element is among its competing phases.", "r²SCAN can give a metal moments that are too large, or that the real one lacks, and can choose the wrong order."], "structure": {"cell": {"a": 3.59, "c": 7.286}, "sites": [["Mn", "2a", 0, 0, 0], ["Fe", "4d", 0, 0.5, 0.25], ["Co", "2b", 0, 0, 0.5]], "relaxed_in": "r²SCAN", "starting_structure": "a calculated one from the Alexandria database"}, "values": {"plasma_frequency_eV": 4.77, "rms_fermi_velocity_1e5_m_per_s": 4.42, "resistivity_times_mean_free_path_1e-16_ohm_m2": 10.1, "lowest_plasma_frequency_eV": 4.52, "highest_plasma_frequency_eV": 4.9, "resistivity_times_mean_free_path_along_best_axis_1e-16_ohm_m2": 9.29, "resistivity_times_mean_free_path_along_worst_axis_1e-16_ohm_m2": 12.1, "spin_polarisation_of_current_percent": -8}, "ground_state": {"method": "r²SCAN", "program": "dft", "energy_above_hull_meV_per_atom": 195, "magnetic_order": "ferrimagnetic"}, "notes_on_the_results": {"notes": ["The plasma frequency is 4.90 eV in the ab plane and 4.52 along c, with a root mean square of 4.77.", "The resistivity times λ is 9.29 × 10⁻¹⁶ Ω m² in the ab plane and 12.1 along c, with a harmonic mean of 10.1.", "The mean plasma frequency is 3.24 eV for the majority spin and 3.50 eV for the minority spin, which add in squares. In these sums the two spins have 0.17 and 0.35 states per eV and atom, with root-mean-square velocities of 5.20 and 3.97 × 10⁵ m/s. With one relaxation time, the current's spin polarisation is 8%, in favour of the minority spin."]}, "run_times": {"this_property": ["r²SCAN single point with band energies, 3 runs (4 atoms, 4,500 k-points, spin-polarised): from 10 s (bands at 153 k-points) to 14 s (bands at 380 k-points) on 16 vCPUs (AMD EPYC), summing to 37 s.", "BoltzTraP2, band interpolation and Boltzmann transport, 2 runs (4 atoms, 7 bands): 12 s (380 irreducible k-points) and 13 s (153 irreducible k-points) on 4 vCPUs (AMD EPYC).", "Together these used 12 vCPU-minutes."]}}